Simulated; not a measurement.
{"formula": "SnF2", "space_group": "C2/c", "property": "lattice thermal conductivity", "of": {"temperature_K": 300}, "method": {"name": "the phonons' Boltzmann equation with three-phonon, four-phonon and isotope scattering, and wave-like tunnelling between branches, on forces from r²SCAN", "program": "The DFT code, phono3py 4.13 and FourPhonon 1.3, with our own scripts for the force constants", "known_error": "In our tests near 300 K, some in PBEsol, crystals that were too anharmonic for this method or had imaginary modes came out at 0.3 to 4 times the measured value."}, "notes": ["An element's sites are numbered in the order in which the structure lists them.", "Wavevectors q are in the reciprocal axes of the conventional cell.", "The values leave out spin–orbit coupling.", "The remaining notes are on the crystal's structure and ground state.", "The gap of a halide in r²SCAN is typically 25 to 35% too narrow, by our tests."], "caution": "Some of these results are doubtful; see the notes after them.", "values": {"conductivity_W_per_m_K": null}, "structure": {"cell": {"a": 13.313, "b": 4.889, "c": 13.771, "beta": 109.55}, "sites": [["Sn", "8f", 0.1178, 0.0292, 0.1859], ["Sn", "8f", 0.1273, 0.489, 0.9415], ["F", "8f", 0.0278, 0.3172, 0.5814], ["F", "8f", 0.1144, 0.2147, 0.8196], ["F", "8f", 0.1784, 0.1588, 0.0424], ["F", "8f", 0.2376, 0.2447, 0.6932]], "relaxed_in": "r²SCAN", "starting_structure": "a measured one from the Crystallography Open Database"}, "ground_state": {"method": "r²SCAN", "program": "dft", "energy_above_hull_meV_per_atom": 0, "magnetic_order": "none"}, "notes_on_the_results": {"notes": ["The conductivity isn't settled, since at 300 K the calculated widths of its phonons are on average 16.5% of their frequencies, counting none as over 100%, and we trust this perturbation theory only up to 8%. The fitted force constants give no imaginary phonon.", "The solution itself came to 0.72 W/(m K), as a mean over directions. That and the figures below may be far off, and count as no values. In our tests, crystals that were too anharmonic mostly came out at 0.4 to 0.9 times their measured conductivities, but CuI at 4 times. The force constants were fitted to the forces in 70 randomly displaced supercells, with Born charges found by perturbation theory with r²SCAN.", "By direction, the solution came to 0.80 W/(m K) along a, 0.53 along b and 0.77 along c, and its principal values are 0.53, 0.72 and 0.91. The lowest lies along b.", "The heat capacity is 2.15 MJ/(m³ K). In displacements as large as classical thermal motion's, the cubic forces are 23% of the harmonic ones. The strongest bonds set that figure, which says little of a loosely held atom. Over all the modes, most of which carry little heat, the phonons' widths are on average 16.5% of their frequencies. Four-phonon collisions make 28% of the scattering of those that carry the heat.", "Half of the heat is carried by phonons below 29 cm⁻¹, and nine tenths below 241, in a spectrum that reaches 508 and whose widest gap runs from 273 to 299. Half is carried by free paths of over 2.4 nm, in modes that hold 0.80% of the heat capacity. Half is carried by phonons that are faster than 1.5 km/s, and half by those that live longer than 1.5 ps. These medians follow whichever modes still carry the heat, so more scattering can raise them.", "By frequency, in steps of 50 cm⁻¹ from zero, the shares of the heat are 67, 12, 5, 3, 3, 0, 1 and 3%, with 4% above 400. By branch, counted from the lowest at each wavevector, the first 6 carry 21, 23, 12, 4, 2 and 2%, and the other 66 together 34%.", "These are the 8 modes with the largest shares of the heat on this mesh of 198 wavevectors, each with its number of equivalent wavevectors, its frequency, speed and lifetime, and their joint share: branch 2 at q = (1/3, 1/11, −1/3), ×4, 21 cm⁻¹, 2.3 km/s, 4.0 ps, 3.5%; branch 2 at q = (1/3, 0, 0), ×2, 19 cm⁻¹, 2.0 km/s, 8.7 ps, 3.4%; branch 2 at q = (0, 1/11, 0), ×2, 12 cm⁻¹, 2.0 km/s, 12 ps, 3.1%; branch 2 at q = (1/3, 1/11, 0), ×4, 16 cm⁻¹, 1.8 km/s, 5.6 ps, 3.0%; branch 3 at q = (0, 1/11, 0), ×2, 13 cm⁻¹, 2.0 km/s, 11 ps, 2.8%; branch 2 at q = (0, 0, 1/3), ×2, 18 cm⁻¹, 2.3 km/s, 5.2 ps, 2.8%; branch 1 at q = (0, 0, 1/3), ×2, 17 cm⁻¹, 1.9 km/s, 7.1 ps, 2.7%; branch 1 at q = (1/3, 1/11, 0), ×4, 14 cm⁻¹, 1.9 km/s, 3.8 ps, 2.3%. The modes nearest Γ also stand for the longer waves that the mesh misses, so their shares, and those of the lowest frequencies, depend on the mesh. The four-phonon rates are sampled at random, so the lifetime and share of a mode that is scattered mostly that way can be far off.", "It would be 12% higher without four-phonon scattering, the same with one isotope of each element, and the same by relaxation times, which treat every collision as resisting the flow. Tunnelling between modes gives 72% of it, or 0.52 W/(m K), which is left out of the shares of the heat above. Our own correction for the longest sound waves, which phono3py's mesh samples poorly, gives 4% of the conductivity. In grains of 100 nm, whose walls scatter every phonon, it is 0.71 W/(m K), or 99% as much. That includes 0.52 W/(m K) of tunnelling, which was calculated again with the walls' scattering added to the modes' widths. Of the heat in those grains, tunnelling aside, half is carried below 30 cm⁻¹ and nine tenths below 253, and the lowest three branches carry 55%. With tunnelling, the conductivity within such a grain is 0.79 W/(m K) along a, 0.52 along b and 0.76 along c. Tunnelling isn't calculated again for the mean values without four-phonon scattering and with one isotope of each element, but is held at 0.52 W/(m K).", "By the fitted force constants, the lowest optical mode at Γ is 37 cm⁻¹, with 57% of its kinetic energy on F (27% on F3 and 20% on F2) and 43% on Sn (39% on Sn2); and the lowest mode of the waves that double the cell, at the zone-boundary point q = (1, 0, 0), is 21 cm⁻¹, with 55% of its kinetic energy on F (18% on F4 and 14% on F1) and 45% on Sn (44% on Sn2). Under 40 cm⁻¹ the fit can be off by tens of cm⁻¹, and can hide a weak instability. A mode can be low because its atoms are heavy, so these shares needn't show which atom is held most loosely.", "At 300 K its phonons are strongly damped. Heat then also shifts their frequencies, which is left out, and can change the value by a third or more.", "A separate calculation of its harmonic spectrum, by frozen waves, found no imaginary mode at its own wavevectors."]}, "run_times": {"this_property": ["Drawing of randomly displaced supercells: 2 s on 4 vCPUs (AMD EPYC).", "r²SCAN single point, 72 runs: from 7 s (72 atoms, 3 k-points) to 41 s (120 atoms, 6 k-points) on 16 vCPUs, summing to 18 min.", "r²SCAN single point, 2 runs (72 atoms, 2 k-points): 14 s each on 4 vCPUs (AMD EPYC).", "r²SCAN DFPT permittivity and Born charges with their ground state (24 atoms, 25 k-points, further k-points of its own for the field's response): 33 s on 16 vCPUs (AMD EPYC).", "phono3py and FourPhonon, phonon Boltzmann transport with three-phonon scattering and randomly sampled four-phonon processes, after a fit of force constants to given forces (24 atoms, 198 three-phonon q-points): 5.5 min on 16 vCPUs (AMD EPYC).", "Together these used 6.5 vCPU-hours."]}}